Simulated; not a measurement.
{"formula": "CdNiIO6", "space_group": "P-31c", "property": "magnetic ground state among collinear orders", "method": {"name": "r²SCAN", "program": "dft", "known_error": "On insulators without a U in our tests, it told rightly whether a magnet has a net moment or is an antiferromagnet in 124 of 135, missed measured ordered moments by 0.4 μB on average, and gave an order to 9 of 22 that really have none. Its competing phases and elements may have used any of our builds. Put on one zero, their energies agreed within 0.13 meV per atom in nine of ten, but about one magnetic run in fifty ended in another state."}, "notes": ["The moments are spins alone, and a site's is that within a sphere whose radius is about 0.4 of its atom's shortest bond.", "The values with spin–orbit coupling rest on a further run, with no atom moved and the spins started along c. All the others leave it out.", "The nearest spins form triangles, whose three spins can't all be opposed. So a non-collinear order, which this search leaves out, may be lower."], "caution": "Some of these results are doubtful; see the notes after them.", "values": {"magnetic_order": "antiferromagnetic", "kind_of_order_is_decided_in_this_method": false, "net_moment_μB_per_formula_unit": 0.0, "site_moments_μB": {"Ni": [0.85, -0.85], "O": [0.08, -0.08, 0.02, -0.02]}, "with_spin_orbit": {"sizes_of_spin_moments_μB": {"Ni": 0.85}}, "without_it_on_the_same_k_points": {"sizes_of_spin_moments_μB": {"Ni": 0.85}}, "list_of_orders_from_another_structure_or_filling": [{"order": "parallel spins", "energy_meV_per_magnetic_atom": 0}, {"order": "spins opposed in none of the Ni–Ni pairs at 5.04 Å and half at 5.66 Å", "energy_meV_per_magnetic_atom": 6.6}, {"order": "spins opposed in none of the Ni–Ni pairs at 5.04 Å and all at 5.66 Å", "energy_meV_per_magnetic_atom": 15.1}, {"order": "the ground state's order (spins opposed in 2/3 of the Ni–Ni pairs at 5.04 Å and half at 5.66 Å)", "energy_meV_per_magnetic_atom": 35}]}, "structure": {"cell": {"a": 5.04, "c": 9.725}, "sites": [["Cd", "2b", 0, 0, 0], ["Ni", "2c", "1/3", "2/3", 0.25], ["I", "2d", "2/3", "1/3", 0.25], ["O", "12i", 0.008, 0.3725, 0.6415]], "relaxed_in": "r²SCAN", "starting_structure": "a calculated one from the Alexandria database"}, "ground_state": {"method": "r²SCAN", "program": "dft", "energy_above_hull_meV_per_atom": 0}, "notes_on_the_results": {"notes": ["The lowest orders lie so close that the rougher and the final runs rank them differently, so the kind of order isn't decided.", "By their coarse meshes of k-points, the list's energies can be several meV off.", "The runs in the list of orders had another structure, spin state or filling of the orbitals than the ground state, so their energies don't measure the coupling of its spins.", "Spins are opposed in 2/3 of the Ni–Ni pairs at 5.04 Å and in half at 5.67 Å.", "This is the lowest state found from nine collinear starts. The list's distances and energies, per Ni, are from rougher runs with fewer k-points, on the structure to which parallel spins first relaxed. With the two compared states relaxed and with the full k-points, this state lies 1.2 meV per Ni below parallel spins. The list leaves out further states, from +37 up.", "Parallel spins gain 131 meV per Ni on leaving the crystal's symmetry, under which the electrons share a degenerate level's orbitals equally. That comes from filling some of those orbitals rather than others, together with the distortion, and mostly from the filling if the atoms hardly move. The comparison of the orders allows for it.", "In its magnetic order, a distortion strains the crystal by up to 2.0% and shifts atoms by up to 0.08 Å, which is averaged out in the structure that is given. Before that averaging, Ni has 6 O (2 at 1.87, 2 at 1.90 and 2 at 2.05 Å).", "Without a U, the gap in r²SCAN of a compound with moments on an open d shell can be several times too narrow."]}}